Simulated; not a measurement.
{"formula": "Sr2FeScAsO3", "space_group": "P4/nmm", "property": "relaxed structure and formation energy", "method": {"name": "r²SCAN", "program": "dft", "known_error": "On oxides and halides in our tests, it missed measured formation enthalpies by 0.07 eV per atom and volumes by 1% on average. Its competing phases and elements may have used any of our builds. Put on one zero, their energies agreed within 0.13 meV per atom in nine of ten, but about one magnetic run in fifty ended in another state."}, "notes": ["A learned potential took the relaxation's first steps, and DFT finished it. No distortion of lower symmetry was looked for, except any that an order of spins or orbitals brings, so the crystal may be unstable against one.", "The hull is built from a list of measured and predicted phases of these elements, in the same method. Most of those were relaxed by a learned potential and then loosely by DFT, which in a few left the potential's cell as it was.", "In our tests the cohesive energies of 22 transition metals missed by 0.4 eV per atom on average, and a compound carries its elements' errors in proportion.", "A label such as Sr1 counts that element's sites, in the structure's order.", "Our list of phases has no other structure of this formula, so none was compared.", "Its gap is called direct or indirect in the zone of the magnetic cell, which is twice as large as the crystal's primitive cell and folds its bands.", "In square sheets of Fe in tetrahedra, r²SCAN gives moments that are too large, and often a gap. Real crystals with such sheets are mostly metals, with smaller moments or, as in FeSe and LiFeAs, no magnetic order.", "r²SCAN can choose the wrong magnetic order, or give one to a crystal that really has none."], "caution": "Some of these results are doubtful; see the notes after them.", "values": {"formation_energy_eV_per_atom": -2.573, "energy_above_hull_meV_per_atom": 0, "cohesive_energy_eV_per_atom": 5.53, "band_gap_eV": 0.55, "gap_is_direct": false, "least_direct_gap_eV": 0.67, "density_g_per_cm3": 5.06, "volume_Å3_per_atom": 16.37, "magnetic_order": "antiferromagnetic", "kind_of_order_is_decided_in_this_method": true, "net_moment_μB_per_formula_unit": 0.0, "dimensions_of_bonding": 3, "is_polar": false, "nearest_neighbours_Å": {"Sc–O": 1.98, "Sr–O": 2.4, "Fe–As": 2.46}, "neighbours": {"Sr1": "4 O at 2.56 Å and 4 As at 3.31 Å [SrO₄As₄ square antiprism]", "Sr2": "9 O (1 at 2.40, 4 at 2.85 and 4 at 2.89 Å)", "Fe": "4 As at 2.46 Å and 4 Fe at 2.87 Å [FeAs₄ tetrahedron]", "Sc": "5 O (1 at 1.98 and 4 at 2.06 Å), 8 Sr (4 at 3.32 and 4 at 3.43 Å) and 1 As at 3.52 Å", "As": "4 Fe at 2.46 Å, 4 Sr at 3.31 Å and 1 Sc at 3.52 Å", "O1": "1 Sc at 1.98 Å and 5 Sr (1 at 2.40 and 4 at 2.89 Å)", "O2": "2 Sc at 2.06 Å (162° apart) and 4 Sr (2 at 2.56 and 2 at 2.85 Å)"}, "shortest_distances_of_other_pairs_Å": {"Sr–Sr": 3.55, "Sr–Fe": 3.65}, "lowest_mixture_of_other_formulas": [{"formula": "Sr3Fe2Sc2As2O5", "space_group": "I4/mmm", "share_of_atoms": 0.875, "formation_energy_eV_per_atom": -2.5, "structure_is_from": "the Materials Project"}, {"formula": "SrO", "space_group": "Fm-3m", "share_of_atoms": 0.125, "formation_energy_eV_per_atom": -2.976, "structure_is_from": "the Materials Project"}], "energy_above_that_mixture_meV_per_atom": -14}, "structure": {"origin_choice": 2, "cell": {"a": 4.063, "c": 15.862}, "sites": [["Sr", "2c", 0.25, 0.25, 0.191], ["Sr", "2c", 0.25, 0.25, 0.4147], ["Fe", "2a", 0.75, 0.25, 0], ["Sc", "2c", 0.25, 0.25, 0.6907], ["As", "2c", 0.25, 0.25, 0.9126], ["O", "2c", 0.25, 0.25, 0.5661], ["O", "4f", 0.75, 0.25, 0.2889]], "relaxed_in": "r²SCAN", "before_relaxation": {"source": "a calculated one from the Materials Project", "space_group": "P4/nmm", "origin_choice": 2, "cell": {"a": 4.127, "c": 16.335}, "sites": [["Sr", "2c", 0.25, 0.25, 0.1981], ["Sr", "2c", 0.25, 0.25, 0.4165], ["Fe", "2a", 0.75, 0.25, 0], ["Sc", "2c", 0.25, 0.25, 0.6876], ["As", "2c", 0.25, 0.25, 0.9014], ["O", "2c", 0.25, 0.25, 0.565], ["O", "4f", 0.75, 0.25, 0.2932]]}}, "notes_on_the_results": {"notes": ["Through its 4 As and 4 O, Sr1 shares faces with 5 Sr and 4 Sc, edges with 4 Fe, and corners with 8 Sr and 8 Fe. Through its 9 O, Sr2 shares faces with 5 Sr and 4 Sc, edges with 4 Sr, and corners with 8 Sr and 1 Sc. Through its 4 As, Fe shares edges with 4 Sr and 4 Fe, and corners with 8 Sr, 4 Fe (Fe–As–Fe 111°) and 4 Sc. Through its 1 As and 5 O, Sc shares faces with 8 Sr, and corners with 1 Sr, 4 Fe and 4 Sc (Sc–O–Sc 162°).", "The formation energy is relative to fcc Sr (ferromagnetic in r²SCAN, unlike the real metal; the moments lower that metal by about 8 meV per Sr atom), ferromagnetic bcc Fe, hcp Sc (ferromagnetic in r²SCAN, unlike the real metal; the moments lower that metal by about 40 meV per Sc atom), black As (not its usual form) and O₂ molecules.", "The relaxed crystal is itself among the listed phases, one from the Materials Project, and the Materials Project or the COD lists a sample in its space group.", "In its magnetic order, a distortion strains the crystal by up to 0.5%, which is averaged out in the structure that is given."]}, "run_times": {"relaxation_and_ground_state": ["The learned potential PET-OMat, first guess at the structure, which DFT may not use (16 atoms): 11 s on 4 vCPUs (AMD EPYC).", "r²SCAN single point, 2 runs (16 atoms): 14 s (32 k-points, spin-polarised) and 16 s (196 k-points, light settings) on 4 vCPUs (AMD EPYC).", "r²SCAN single point, 14 runs (spin-polarised): from 11 s (16 atoms, 196 k-points, light settings) to 64 s (32 atoms, 128 k-points, light settings) on 16 vCPUs (AMD EPYC), summing to 6.2 min.", "r²SCAN relaxation, 4 runs: from 18 s (16 atoms, 243 k-points, 8 steps) to 51 s (32 atoms, 36 k-points, spin-polarised, 8 steps) on 16 vCPUs (AMD EPYC), summing to 2.2 min.", "r²SCAN single point (64 atoms, 64 k-points, spin-polarised, light settings): 2.5 min on 16 vCPUs (AMD EPYC).", "r²SCAN single point with band energies, 2 runs (32 atoms, 80 k-points, spin-polarised): 46 s (bands at 22 k-points) and 86 s (bands at 84 k-points) on 16 vCPUs (AMD EPYC).", "Together these used 3.6 vCPU-hours."]}}